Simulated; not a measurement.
{"material": "amorphous SiO₂/largely crystalline HfO₂ with an oxide layer of 75% Al and 25% Sc", "family": "dipole layers between amorphous silica and largely crystalline hafnia", "design": {"dopant": "Sc", "codopant": "Al", "share": 75}, "added_cations_1e14_per_cm2": {"Al": 5.44, "Sc": 1.81}, "method": "Learned potentials made this structure. NEP89 quenched the two films, and PET-MAD relaxed them, and then, with every mass set to 25 u, melted the middle of the stack at 5000 K, held it at 3200 K for 4.5 ps, cooled it to 1400 K in 9 ps and then to 100 K, and relaxed it. r²SCAN at 500 eV (PAW, Γ point, dipole correction) then relaxed it for up to 12 steps, towards 0.12 eV/Å. Atoms tagged 0 stayed where the potentials put them, and those tagged 2 moved as one body. The undoped stacks' and crystalline oxides' values were calculated beforehand in the DFT code, with the same PAW files. A threshold shift is the vacuum step of a blank, which is the same stack with a layer of HfO₂, less this stack's.", "check_against_measurements": "This method missed its check: for six elements, differences between mean shifts were 0.32 V off, where 0.25 was allowed and predicting no change gives 0.44. That supports a large change's direction, and not its size. The other quantities are unchecked. Measured with Al alone, in other stacks: +40 mV for each 10¹⁴/cm² (Suarez-Segovia et al., IEEE Electron Device Letters), and +0.12 V for 0.56 nm of its oxide (Zheng et al., IEEE Transactions on Electron Devices, 2022). Measured with Sc alone, in other stacks: −0.05 V for a whole film of its oxide, with fixed charge taken out (Adachi et al., ECS Transactions 11(4), 157, 2007).", "limits": "There is no silicon channel, gate metal or fixed charge, and the layer was put at the interface by hand. The potentials have no explicit long-range electrostatics. PET-MAD's energies favour large dipoles more than r²SCAN's do, so it probably exaggerates differences between layers. The slab's free faces can set its gap. The melt's height is fixed by an assumed volume for each oxide, which the added thickness mostly repeats.", "note": "This is one small glass. Its step scatters from glass to glass by 0.6 to 1.2 V, depending on the layer, so only the mean of many is a prediction. A state's shares are as the DFT code divides it among the atoms, and another division would give other shares.", "zero_of_the_shifts": "The blank only adds HfO₂ to HfO₂, which should shift nothing, yet its vacuum step lies 0.26 ± 0.05 V from that of the stack with no layer, for an unknown cause. So the zero of these shifts is unsure by about that much, and those from the blank were mostly more negative than the measured ones.", "threshold_shift_of_all_cells_V": {"mean": 0.098, "standard_error": 0.076, "cells": 128, "mean_from_the_stack_with_no_layer": 0.363}, "r2SCAN": {"vacuum_step_hafnia_less_silica_eV": 0.318, "slab_gap_eV": 3.71, "highest_filled_state_shares": {"Si": 0.0, "O": 0.95, "Hf": 0.05, "Sc": 0.0, "Al": 0.0}, "lowest_empty_state_shares": {"Si": 0.33, "O": 0.67, "Hf": 0.0, "Sc": 0.0, "Al": 0.0}, "threshold_shift_V": -1.169, "largest_force_left_eV_per_angstrom": 0.376, "dopants": {"Al": {"effective_coordination_number": 4.32, "oxygen_bond_angstrom": 1.8, "share_of_its_oxygens_on_Si": 0.43, "share_of_its_oxygens_on_Hf": 0.57}, "Sc": {"effective_coordination_number": 4.92, "oxygen_bond_angstrom": 2.054, "share_of_its_oxygens_on_Si": 0.0, "share_of_its_oxygens_on_Hf": 0.8}}, "Si_O_Si_bridges": 42, "oxygens_on_one_Si": 11, "O_O_bonds": 0}, "structure_from_the_learned_potentials": {"cell_angstrom": [10.5, 10.5, 29.0], "elements": "Si O Si O O O O O O Si O O O O Si Si O Si O Si O O O O Si O Si Si O O Si O O Si Si Si O O O Si O Si O O O Si Si Si Si O O O O O O O O O O O Si Si O O Si O O Si O O O O O O O Hf Hf O O Hf O O O Hf O O Hf O Hf O O Hf O Hf O O Hf Hf O O Hf O O Hf O O O O Hf Hf Hf O O O O O Hf O Hf O O O O O O O O Hf Hf O O O Hf Hf Hf O O O O O O Hf Hf O O O O Sc Al O Al O O Al Al O Sc O O O Al O Al O", "tags": "00010100001101010001111001111001111101100101001000011001000111011110001111212111112121212121211111221211212122221112212222211211122122121222122211111111111111111111", "positions_angstrom": [[9.522, 5.212, 6.655], [1.116, 10.161, 7.865], [8.882, 2.516, 6.648], [0.749, 1.699, 12.178], [2.77, 6.05, 5.822], [8.119, 3.035, 12.542], [8.828, 3.955, 5.871], [6.67, 3.954, 9.221], [2.35, 8.626, 5.94], [1.227, 9.735, 6.276], [0.762, 6.644, 11.839], [8.181, 5.681, 12.49], [7.623, 1.512, 6.381], [4.735, 8.199, 10.403], [9.323, 7.994, 6.595], [3.346, 4.497, 9.451], [2.025, 3.406, 5.56], [4.542, 7.228, 9.105], [2.175, 1.933, 7.611], [4.024, 0.013, 13.71], [8.484, 1.258, 10.687], [0.121, 1.33, 9.19], [4.66, 1.058, 14.802], [5.944, 7.46, 8.287], [6.15, 8.318, 6.907], [4.919, 9.365, 12.891], [8.13, 6.775, 13.716], [0.273, 8.716, 9.098], [2.492, 0.467, 10.007], [8.635, 5.38, 8.022], [1.447, 2.0, 6.153], [5.362, 6.684, 12.615], [6.13, 2.059, 11.152], [8.202, 9.718, 13.818], [8.888, 4.346, 11.998], [1.342, 5.117, 11.911], [1.71, 0.561, 5.433], [4.199, 3.149, 9.745], [4.704, 4.346, 14.75], [3.375, 7.465, 6.391], [9.518, 6.581, 5.812], [7.525, 1.661, 11.925], [7.717, 8.217, 6.487], [4.33, 5.748, 9.684], [3.365, 7.484, 8.016], [2.111, 4.739, 6.536], [1.609, 8.008, 11.607], [8.258, 4.146, 8.998], [6.875, 0.624, 7.547], [3.033, 4.495, 7.832], [9.944, 7.774, 8.101], [7.465, 0.458, 12.983], [10.5, 4.258, 12.34], [5.924, 9.937, 6.999], [8.842, 2.826, 8.246], [9.818, 9.588, 9.995], [4.935, 7.755, 5.935], [0.576, 4.932, 7.035], [10.242, 9.147, 5.906], [1.487, 8.164, 9.939], [9.215, 0.538, 9.505], [5.748, 2.661, 9.693], [5.98, 1.523, 8.539], [1.223, 9.44, 12.274], [4.63, 7.979, 12.05], [8.981, 4.368, 10.383], [7.622, 9.578, 15.33], [1.67, 0.915, 8.763], [10.326, 1.927, 6.276], [8.086, 10.448, 8.392], [2.072, 4.659, 10.493], [3.038, 7.608, 12.145], [5.113, 3.479, 19.387], [4.732, 6.243, 19.907], [1.418, 4.661, 23.563], [2.96, 8.087, 15.945], [8.423, 6.106, 22.033], [1.127, 0.999, 14.976], [6.948, 6.412, 14.751], [10.167, 3.477, 19.477], [3.718, 1.563, 17.598], [1.522, 1.008, 19.916], [6.666, 2.27, 21.557], [10.244, 0.098, 19.152], [1.411, 2.218, 23.5], [2.816, 7.136, 17.777], [3.167, 3.514, 23.139], [1.524, 6.423, 19.918], [6.668, 3.52, 23.143], [1.52, 5.769, 15.916], [4.921, 9.912, 23.56], [6.458, 7.401, 19.353], [10.165, 7.513, 21.542], [10.093, 7.184, 19.283], [8.511, 0.966, 19.944], [6.674, 8.895, 17.939], [8.436, 8.906, 17.018], [4.179, 2.655, 15.916], [6.671, 10.24, 21.746], [8.424, 9.918, 23.557], [3.245, 2.319, 19.41], [3.171, 4.984, 21.747], [9.702, 7.329, 17.165], [2.878, 8.024, 19.554], [10.167, 10.24, 21.736], [6.531, 1.31, 17.729], [3.166, 2.263, 21.552], [10.39, 5.181, 18.479], [4.921, 0.855, 22.037], [10.171, 8.767, 23.125], [1.419, 0.852, 22.025], [10.16, 2.267, 21.546], [1.832, 3.704, 19.352], [2.449, 3.268, 15.295], [8.318, 6.492, 19.947], [8.419, 2.225, 23.509], [4.921, 6.103, 22.036], [4.917, 0.972, 19.913], [3.172, 8.766, 23.13], [6.681, 7.518, 21.551], [3.174, 7.512, 21.547], [3.173, 10.236, 21.739], [4.915, 4.664, 23.567], [9.794, 10.324, 17.164], [3.988, 9.422, 16.871], [1.42, 7.47, 23.495], [4.733, 8.828, 19.501], [1.01, 2.729, 13.818], [6.83, 2.285, 19.434], [8.43, 7.474, 23.508], [6.67, 4.991, 21.754], [7.975, 8.284, 13.066], [8.419, 0.859, 22.031], [1.42, 6.098, 22.029], [5.166, 10.351, 18.126], [4.914, 2.221, 23.513], [3.759, 4.443, 17.398], [4.926, 7.471, 23.506], [8.42, 4.669, 23.564], [10.17, 4.985, 21.743], [8.213, 3.649, 19.393], [6.676, 8.768, 23.136], [10.166, 3.514, 23.135], [1.422, 9.912, 23.55], [9.547, 6.651, 14.442], [9.934, 3.005, 14.876], [3.839, 6.646, 14.904], [1.917, 5.265, 18.015], [4.997, 5.038, 18.549], [10.333, 2.075, 18.106], [5.373, 5.955, 14.232], [3.291, 0.948, 12.633], [9.75, 10.063, 14.016], [2.893, 5.039, 14.896], [1.92, 0.569, 11.678], [8.999, 8.91, 19.116], [10.097, 1.561, 16.144], [2.213, 4.706, 13.214], [6.302, 6.031, 17.983], [2.865, 9.575, 14.409], [0.982, 9.83, 14.281], [1.088, 8.922, 19.279], [0.13, 6.86, 15.715], [1.006, 8.392, 15.41]]}, "structure_after_r2SCAN": {"cell_angstrom": [10.5, 10.5, 29.0], "elements": "Si O Si O O O O O O Si O O O O Si Si O Si O Si O O O O Si O Si Si O O Si O O Si Si Si O O O Si O Si O O O Si Si Si Si O O O O O O O O O O O Si Si O O Si O O Si O O O O O O O Hf Hf O O Hf O O O Hf O O Hf O Hf O O Hf O Hf O O Hf Hf O O Hf O O Hf O O O O Hf Hf Hf O O O O O Hf O Hf O O O O O O O O Hf Hf O O O Hf Hf Hf O O O O O O Hf Hf O O O O Sc Al O Al O O Al Al O Sc O O O Al O Al O", "tags": "00010100001101010001111001111001111101100101001000011001000111011110001111212111112121212121211111221211212122221112212222211211122122121222122211111111111111111111", "positions_angstrom": [[9.522, 5.212, 6.655], [1.116, 10.161, 7.865], [8.882, 2.516, 6.648], [1.19, 1.761, 12.179], [2.77, 6.05, 5.822], [8.2, 3.021, 12.531], [8.828, 3.955, 5.871], [6.67, 3.954, 9.221], [2.35, 8.626, 5.94], [1.227, 9.735, 6.276], [0.839, 6.623, 11.869], [8.227, 5.664, 12.334], [7.623, 1.512, 6.381], [4.776, 8.174, 10.402], [9.323, 7.994, 6.595], [3.355, 4.497, 9.449], [2.025, 3.406, 5.56], [4.542, 7.228, 9.105], [2.175, 1.933, 7.611], [4.244, -0.163, 13.578], [8.498, 1.291, 10.645], [0.134, 1.334, 9.198], [4.9, 0.893, 14.638], [5.944, 7.46, 8.287], [6.15, 8.318, 6.907], [5.132, 9.068, 12.991], [8.2, 6.788, 13.524], [0.277, 8.704, 9.109], [2.569, 0.414, 9.915], [8.635, 5.38, 8.022], [1.447, 2.0, 6.153], [5.398, 6.453, 12.471], [6.15, 2.125, 11.143], [8.218, 9.716, 13.643], [8.988, 4.315, 11.964], [1.444, 5.098, 11.962], [1.71, 0.561, 5.433], [4.194, 3.138, 9.716], [5.014, 4.186, 14.701], [3.375, 7.465, 6.391], [9.518, 6.581, 5.812], [7.539, 1.698, 11.876], [7.717, 8.217, 6.487], [4.353, 5.739, 9.655], [3.365, 7.484, 8.016], [2.111, 4.739, 6.536], [1.664, 7.985, 11.593], [8.258, 4.146, 8.998], [6.875, 0.624, 7.547], [3.033, 4.495, 7.832], [9.944, 7.774, 8.101], [7.441, 0.451, 12.868], [10.584, 4.233, 12.331], [5.924, 9.937, 6.999], [8.842, 2.826, 8.246], [9.826, 9.588, 9.993], [4.935, 7.755, 5.935], [0.576, 4.932, 7.035], [10.242, 9.147, 5.906], [1.493, 8.121, 9.922], [9.226, 0.534, 9.491], [5.744, 2.671, 9.679], [5.98, 1.523, 8.539], [1.286, 9.457, 12.191], [4.718, 7.815, 12.024], [9.053, 4.289, 10.349], [7.592, 9.541, 15.116], [1.67, 0.915, 8.763], [10.326, 1.927, 6.276], [8.086, 10.448, 8.392], [2.108, 4.672, 10.495], [3.099, 7.591, 12.12], [4.95, 3.502, 18.988], [4.608, 6.244, 19.598], [1.271, 4.623, 23.26], [3.028, 8.009, 15.661], [8.276, 6.068, 21.73], [1.144, 0.946, 14.897], [7.038, 6.474, 14.59], [10.038, 3.358, 19.154], [3.582, 1.437, 17.331], [1.358, 0.989, 19.604], [6.519, 2.232, 21.254], [10.066, 0.02, 18.868], [1.264, 2.18, 23.197], [2.659, 7.2, 17.496], [3.02, 3.475, 22.836], [1.418, 6.377, 19.62], [6.521, 3.482, 22.84], [1.511, 5.623, 15.715], [4.774, 9.874, 23.256], [6.339, 7.434, 19.084], [10.018, 7.475, 21.239], [9.964, 7.086, 19.034], [8.298, 0.905, 19.611], [6.631, 8.981, 17.722], [8.372, 8.737, 16.757], [4.56, 2.438, 15.79], [6.524, 10.202, 21.443], [8.277, 9.88, 23.254], [3.065, 2.19, 19.116], [3.024, 4.946, 21.444], [9.751, 7.256, 16.92], [2.726, 8.032, 19.288], [10.02, 10.201, 21.433], [6.218, 1.56, 17.27], [3.019, 2.225, 21.249], [10.259, 5.096, 18.231], [4.774, 0.817, 21.734], [10.024, 8.729, 22.822], [1.272, 0.814, 21.722], [10.013, 2.229, 21.243], [1.731, 3.622, 18.97], [2.756, 3.06, 15.147], [8.166, 6.435, 19.65], [8.272, 2.187, 23.206], [4.774, 6.064, 21.733], [4.842, 0.978, 19.612], [3.025, 8.727, 22.827], [6.534, 7.48, 21.248], [3.027, 7.474, 21.244], [3.026, 10.198, 21.436], [4.768, 4.626, 23.264], [9.715, 10.144, 16.891], [4.103, 9.319, 16.528], [1.273, 7.432, 23.192], [4.58, 8.847, 19.194], [1.192, 2.767, 13.865], [6.664, 2.328, 19.129], [8.284, 7.436, 23.205], [6.523, 4.953, 21.451], [8.087, 8.292, 12.852], [8.272, 0.821, 21.728], [1.273, 6.06, 21.726], [5.087, 10.328, 17.829], [4.767, 2.182, 23.21], [3.661, 4.64, 16.982], [4.779, 7.433, 23.203], [8.273, 4.63, 23.261], [10.023, 4.947, 21.44], [8.087, 3.621, 19.162], [6.529, 8.73, 22.832], [10.019, 3.476, 22.832], [1.275, 9.874, 23.247], [9.613, 6.646, 14.229], [10.026, 3.01, 14.807], [3.989, 6.49, 14.833], [1.783, 5.263, 17.789], [4.878, 5.096, 18.204], [10.103, 1.954, 17.784], [5.505, 5.815, 14.13], [3.743, 0.652, 12.319], [9.749, 10.161, 13.906], [3.142, 4.861, 15.093], [2.212, 0.532, 11.629], [8.86, 8.804, 18.842], [9.926, 1.372, 15.795], [2.336, 4.677, 13.234], [6.187, 6.119, 17.667], [2.928, 9.593, 14.222], [1.025, 9.825, 14.125], [0.944, 8.899, 19.068], [0.205, 6.79, 15.49], [1.072, 8.301, 15.108]]}, "run_times": ["melt and quench of 2 cells with the learned potential PET-MAD, 64 runs (164 atoms): 2,439 to 7,395 s each on 4 vCPUs (AMD EPYC, Intel Xeon).", "r²SCAN relaxation, 128 runs (164 atoms): 96 to 941 s each on 16 vCPUs (AMD EPYC, Intel Xeon).", "HSE06 single point, 4 runs (164 atoms): 360 to 808 s each on 16 vCPUs (AMD EPYC, Intel Xeon)."]}